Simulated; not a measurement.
{"formula": "NaZr2(PO4)3", "space_group": "R-3c", "property": "Seebeck coefficient against doping and temperature", "of": {"carriers": "electrons"}, "method": {"name": "Boltzmann equation at a constant relaxation time, on r²SCAN's bands with spin–orbit coupling", "program": "The DFT code and BoltzTraP2 26.3.1", "known_error": "In our only tests with gaps over 1 eV in r²SCAN, on three oxides and TiCoSb, whose gaps reach 2.2 eV, it fell short of all 14 measured coefficients, typically by a third."}, "notes": ["BoltzTraP2 interpolated the bands from 19 k-points that symmetry leaves distinct, and misses further points near the edges by about 3 meV.", "Each mass is that of one parabolic band with as many electrons and the same conductivity or Seebeck coefficient.", "The values without an axis are for grains of all orientations side by side.", "While one sign of carrier conducts, the coefficient depends on how the relaxation time changes with energy, and not on its length. The second set of values has scattering in proportion to the density of states, which in doped crystals missed measurements by more, nearly always falling short, and sometimes had the wrong sign.", "Doping only moves the Fermi level in the static crystal's bands, which is crude at 10²¹ per cm³. Phonon drag and polarons are left out, and whether the crystal can be so doped or so heated isn't calculated.", "The remaining notes are on the crystal's structure and ground state.", "The gap in r²SCAN is typically 20 to 30% too narrow, by our tests."], "caution": "Some of these results are doubtful; see the notes after them.", "structure": {"cell": {"a": 8.857, "c": 22.667}, "sites": [["Na", "6b", 0, 0, 0], ["Zr", "12c", 0, 0, 0.1447], ["P", "18e", 0.2917, 0, 0.25], ["O", "36f", 0.0117, 0.1985, 0.1947], ["O", "36f", 0.0231, 0.1934, 0.9145]], "relaxed_in": "r²SCAN", "starting_structure": "a measured one from the Crystallography Open Database"}, "values": {"net_doping_per_cm3": [1e+18, 1e+19, 1e+20, 1e+21], "seebeck_coefficient_microvolt_per_K": {"300 K": [-720, -522, -322, -116], "600 K": [-771, -573, -374, -176], "900 K": [-814, -616, -417, -222]}, "seebeck_coefficient_with_scattering_by_density_of_states_microvolt_per_K": {"300 K": [-697, -499, -300, -95], "600 K": [-758, -560, -362, -166], "900 K": [-807, -609, -411, -217]}, "seebeck_coefficient_by_axis_microvolt_per_K": {"a": {"300 K": [-714, -516, -316, -112], "600 K": [-770, -572, -374, -177], "900 K": [-812, -614, -416, -220]}, "c": {"300 K": [-728, -530, -330, -120], "600 K": [-772, -574, -375, -176], "900 K": [-816, -618, -419, -224]}}, "conductivity_over_relaxation_time_1e18_per_ohm_m_s": {"300 K": [0.0028, 0.028, 0.28, 2.3], "600 K": [0.0017, 0.017, 0.17, 1.5], "900 K": [0.0012, 0.012, 0.12, 1.1]}, "conductivity_over_relaxation_time_by_axis_1e18_per_ohm_m_s": {"a": {"300 K": [0.0025, 0.025, 0.24, 1.9], "600 K": [0.0014, 0.014, 0.14, 1.2], "900 K": [0.0011, 0.011, 0.1, 0.95]}, "c": {"300 K": [0.0036, 0.036, 0.35, 3.1], "600 K": [0.0022, 0.022, 0.22, 1.9], "900 K": [0.0016, 0.016, 0.16, 1.5]}}, "fermi_level_above_the_conduction_band_bottom_eV": {"300 K": [-0.17, -0.11, -0.05, 0.02], "600 K": [-0.39, -0.27, -0.15, -0.02], "900 K": [-0.62, -0.44, -0.26, -0.08]}, "conductivity_mass_in_electron_masses": {"300 K": [10, 10, 10, 12], "600 K": [17, 17, 17, 19], "900 K": [23, 23, 23, 25]}, "seebeck_mass_in_electron_masses": {"300 K": [5.8, 5.8, 5.6, 4.3], "600 K": [4.3, 4.3, 4.3, 3.9], "900 K": [4.0, 4.0, 4.0, 3.9]}, "highest_power_factor_over_relaxation_time_1e10_W_per_m_K2_s": {"300 K": 4.2, "600 K": 4.6, "900 K": 5.5}, "doping_at_that_power_factor_per_cm3": {"300 K": 4e+20, "600 K": 8e+20, "900 K": 1e+21}, "seebeck_coefficient_at_that_power_factor_microvolt_per_K": {"300 K": -193, "600 K": -196, "900 K": -222}, "gap_of_these_bands_eV": 4.98}, "ground_state": {"method": "r²SCAN", "program": "dft", "energy_above_hull_meV_per_atom": 0, "magnetic_order": "none"}, "notes_on_the_results": {"notes": ["The electrons are so heavy that they may hop rather than move in bands, which the calculation assumes.", "The bands have a gap of 4.98 eV, against a gap of 4.98 eV without spin–orbit coupling.", "Within 0.3 eV of their bottom, the conduction bands have minima at Γ (one valley), at the zone-boundary point k = (0.5, 0, 0.5) (one valley, 0.10 eV higher), at a point near k = (0.27, 0, 0.17) (one valley, 0.19 eV higher) and at Γ (one valley, 0.22 eV higher). Here k is in the reciprocal axes of the conventional cell. Valleys with a barrier of under 15 meV between them count as one.", "The highest power factor is sought among the dopings of 10¹⁷ to 10²¹ per cm³ that give the coefficient the carriers' own sign, and leave the Fermi level within 0.5 eV of the gap. At 900 K it is still rising at one of those limits."]}, "run_times": {"this_property": ["r²SCAN+SOC single point with band energies, 2 runs (36 atoms, 25 k-points): 41 s (bands at 16 k-points) and 54 s (bands at 31 k-points) on 16 vCPUs (Intel Xeon).", "BoltzTraP2, band interpolation and Boltzmann transport (36 atoms, 29 bands, 19 irreducible k-points): 5 s on 4 vCPUs (AMD EPYC).", "BoltzTraP2, band interpolation and search for valleys (36 atoms, 29 bands, 19 irreducible k-points): 1 s on 4 vCPUs (AMD EPYC).", "Together these used 26 vCPU-minutes."]}}